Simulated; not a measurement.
{"formula": "LaVO4", "space_group": "P2_1/c", "property": "the optical frequencies, with the atoms that move in each", "method": {"name": "lattice dynamics at Γ, starting from the crystal as relaxed in r²SCANh", "program": "our DFT code", "run_in": "r²SCANh", "as_run": ["Our DFT code calculated the vibrations at Γ by perturbation theory in r²SCANh, for the relaxed crystal. The force constants come from a coarser k-mesh than usual, and are corrected by the change that r²SCAN shows between the two."], "in_general": "The harmonic frequencies at the zone centre of the primitive cell are calculated in the ground state's own method and magnetic order, for a metal or an insulator. They leave out the longitudinal shift, anharmonicity and the rest of the zone, so they can't show that a crystal is stable. Against 15 or more crystals' measurements, r²SCAN's and HSE06's highest frequency was typically 2 or 3% off, more if soft. Our DFT code gives the force constants, or VASP the forces on displaced atoms, from which our own scripts take them. The scripts impose the crystal's symmetry and the acoustic sum rule, and find the modes."}, "notes": ["Our DFT code calculated the vibrations at Γ by perturbation theory in r²SCANh, for the relaxed crystal. The force constants come from a coarser k-mesh than usual, and are corrected by the change that r²SCAN shows between the two."], "structure": {"cell": {"a": 6.712, "b": 7.276, "c": 8.387, "beta": 125.73}, "sites": [["La", "4e", 0.1761, 0.1563, 0.2783], ["V", "4e", 0.3135, 0.6647, 0.1988], ["O", "4e", 0.1118, 0.6568, 0.6142], ["O", "4e", 0.1816, 0.0014, 0.7537], ["O", "4e", 0.3422, 0.6053, 0.0187], ["O", "4e", 0.3922, 0.2199, 0.1187]], "relaxed_in": "r²SCANh", "starting_structure": "a measured one from the Crystallography Open Database"}, "values": {"lowest_optical_vibration_at_Γ_in_cm⁻¹": 69, "highest_vibration_at_Γ_without_the_longitudinal_shift_in_cm⁻¹": 914}, "notes_on_the_results": {"notes": ["Optical vibrations at Γ in cm⁻¹, each with the element that has the largest share of its kinetic energy: 69 (72% La), 73 (77% La), 81 (77% La), 91 (73% La), 94 (62% La), 103 (52% O), 106 (80% La), 106 (86% La), 119 (77% La), 125 (67% O), 130 (72% La), 133 (61% O), 140 (62% O), 147 (63% O), 157 (53% O), 158 (46% O), 158 (91% O), 159 (67% O), 170 (38% O), 170 (45% La), 172 (41% O), 188 (49% O), 193 (78% O), 199 (81% O), 204 (55% O), 223 (86% O), 229 (72% O), 230 (77% O), 231 (86% O), 242 (78% O), 253 (79% O), 256 (97% O), 260 (94% O), 298 (88% O), 303 (93% O), 312 (82% O), 317 (94% O), 335 (85% O), 338 (94% O), 355 (95% O), 364 (87% O), 375 (95% O), 376 (95% O), 394 (96% O), 401 (86% O), 402 (89% O), 409 (90% O), 432 (80% O), 435 (94% O), 442 (72% O), 447 (93% O), 447 (77% O), 488 (81% O), 789 (65% O), 793 (66% O), 794 (64% O), 812 (65% O), 814 (64% O), 816 (67% O), 835 (69% O), 843 (71% O), 857 (69% O), 865 (75% O), 868 (68% O), 885 (84% O), 888 (99% O), 902 (98% O), 902 (88% O), 914 (82% O). In a polar crystal these are the transverse frequencies.", "Each element's frequency in cm⁻¹, if one of its atoms moved in every primitive cell, all in step, with the other atoms held, as a root mean square over sites and directions: La 130, V 526 and O 500. The root mean square of all the frequencies at Γ, with the three acoustic ones as zero, is 464 cm⁻¹."]}, "run_times": {"this_calculation": ["Our DFT code, r²SCANh DFPT Γ-point phonons with their ground state (24 atoms, 12 k-points): 32 min on 16 vCPUs (AMD EPYC).", "Our DFT code, r²SCAN DFPT Γ-point phonons with their ground state, 2 runs (24 atoms): 29 s (12 k-points) and 52 s (36 k-points) on 16 vCPUs.", "Together these used 8.9 vCPU-hours."]}}